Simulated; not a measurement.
{"formula": "CaMgGe", "space_group": "P4/nmm", "property": "band gap", "method": {"name": "HSE06, without phonons or spin–orbit coupling, but for the values that name the coupling", "program": "dft", "known_error": "In our tests on 27 semiconductors to which it gave under 1 eV, HSE06 missed the measured gap by 0.2 eV on average."}, "notes": ["HSE06's band edges were sought on its k-mesh, at points where the ground state's bands lie at or near their edges, and where its own levels pointed to a narrower gap. So a place that symmetry doesn't fix is usually taken from those bands, and is only rough.", "In our tests on 16 gaps under 4 eV, HSE06 with the coupling was 0.2 eV narrower than measured on average, and it can be 1 eV narrower in an ionic crystal.", "Coordinates of k are in the reciprocal axes of the conventional cell."], "caution": "The crystal's structure or ground state is in some doubt; see the notes after the results.", "structure": {"origin_choice": 2, "cell": {"a": 4.4, "c": 7.309}, "sites": [["Ca", "2c", 0.25, 0.25, 0.346], ["Mg", "2a", 0.75, 0.25, 0], ["Ge", "2c", 0.25, 0.25, 0.7668]], "relaxed_in": "r²SCAN", "starting_structure": "a calculated one from the Alexandria database"}, "values": {"band_gap_eV": 0.5, "gap_type": "indirect", "valence_top_at": "Γ", "conduction_bottom_at": "near k = (0.43, 0.43, 0)", "least_direct_gap_eV": 0.55, "least_direct_gap_at": "Γ", "band_gap_with_spin_orbit_eV": 0.44}, "ground_state": {"method": "r²SCAN", "program": "dft", "energy_above_hull_meV_per_atom": 23, "band_gap_eV": 0.36, "magnetic_order": "none"}, "notes_on_the_results": {"notes": ["The gap with spin–orbit coupling is HSE06's, less the 0.06 eV that the coupling takes from the gap in r²SCAN on this structure.", "The remaining notes are on the crystal's structure and ground state.", "The crystal lies 23 meV per atom above another structure of this formula, one from the Materials Project in space group Pnma."]}, "run_times": {"this_property": ["HSE06 single point with band energies (6 atoms, 108 k-points, bands at 3 k-points): 15 s on 16 vCPUs (AMD EPYC).", "r²SCAN+SOC single point with band energies (6 atoms, 100 k-points, with a search for the band edges over many further k-points): 7 s on 16 vCPUs (AMD EPYC).", "Together these used 5.9 vCPU-minutes.", "Of these, the runs added for a study of the band edges with spin–orbit coupling (methods run: r²SCAN+SOC) used 1.9 vCPU-minutes.", "A calculation may also rest on runs that weren't added for it."]}}